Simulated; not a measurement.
{"formula": "C4H14F2N2O10P2U2", "space_group": "P-1", "property": "surface energy and band edges", "of": {"face": "(1 0 -2)", "termination": "OF, with 2 H at 0.28 Å beneath it as cut"}, "method": {"name": "r²SCAN+rVV10 on a slab, with HSE06 for the band edges that are marked so", "program": "dft", "known_error": "In our tests on ten faces, ionisation energies were on average 0.4 eV off in HSE06 and 0.8 in r²SCAN, and up to 1.1 and 1.7 too low (MgO), and seven faces' affinities 0.3 and 0.4 eV off on average, and up to 0.9 and 1.2; the surface energy is untested."}, "notes": ["The band edges are the crystal's own, and leave out the face's states in the gap.", "Layers, chains or molecules can stay where the learned potential left them, with forces under the limit, so the outer atoms' moves are unsure.", "The slab is bare and stoichiometric. A learned potential (PET-OMat) chose its cut and starting positions, from which r²SCAN+rVV10 relaxed it, with its middle held. A reconstruction may have been missed.", "The remaining notes are on the crystal's structure and ground state.", "Where empty 5f levels set the gap, that in r²SCAN+rVV10 can be far narrower than a hybrid functional's, and we haven't tested it against measurement.", "With spin–orbit coupling a gap in r²SCAN+rVV10 is usually too narrow, so it needn't be nearer the real one than the gap without."], "caution": "Some of these results are doubtful; see the notes after them.", "structure": {"cell": {"a": 6.563, "b": 6.883, "c": 9.009, "alpha": 102.76, "beta": 109.6, "gamma": 97.99}, "sites": [["N", "2i", 0.1791, 0.4077, 0.4887], ["H", "2i", 0.0664, 0.8024, 0.7272], ["H", "2i", 0.11, 0.7979, 0.5437], ["H", "2i", 0.1488, 0.4582, 0.7174], ["H", "2i", 0.2376, 0.4851, 0.4184], ["H", "2i", 0.2718, 0.3609, -0.0226], ["H", "2i", 0.2776, 0.3048, 0.5106], ["H", "2i", 0.3728, 0.6327, 0.7127], ["U", "2i", 0.3159, 0.882, 0.2558], ["C", "2i", 0.0578, 0.703, 0.6123], ["C", "2i", 0.1996, 0.551, 0.6466], ["P", "2i", 0.1807, 0.3303, 0.0927], ["O", "2i", 0.0728, 0.7191, 0.9901], ["O", "2i", 0.0797, 0.889, 0.3123], ["O", "2i", 0.2668, 0.5274, 0.2367], ["O", "2i", 0.2651, 0.1567, 0.1547], ["O", "2i", 0.4394, 0.1262, 0.7879], ["F", "2i", 0.5014, 0.1797, 0.4847]], "relaxed_in": "r²SCAN+rVV10", "starting_structure": "a measured one from the Crystallography Open Database", "slab": {"atoms": 180, "thickness_A": 20.9, "surface_cell": {"a": 6.88, "b": 13.2, "gamma": 106.8}}}, "values": {"surface_energy_J_per_m2": 0.46, "ionisation_energy_eV": 7.22, "electron_affinity_eV": 4.49, "ionisation_energy_hse06_eV": 7.99, "electron_affinity_hse06_eV": 3.51, "gap_at_face_eV": 2.1, "filled_surface_states_above_valence_top_eV": 0.21, "empty_surface_states_below_conduction_bottom_eV": 0.43, "tensile_surface_stress_averaged_over_directions_N_per_m": 0.2, "outer_atoms_move_out_from_slab_middle_A": {"O": -0.72, "F": 0.35}}, "ground_state": {"method": "r²SCAN+rVV10", "program": "dft", "energy_above_hull_meV_per_atom": 126, "magnetic_order": "none"}, "notes_on_the_results": {"notes": ["Relaxing forms new H–O bonds of 1.04 Å.", "It moves F atoms by up to 3.0 Å, so the values are of a face that has rearranged, and may no longer end as it was cut.", "The band edges in HSE06 rest on its gap for the crystal, of 4.48 eV. Spin–orbit coupling, which is left out, may narrow this gap, as it does those of UO₃'s forms by 0.4 to 1.0 eV (Wei et al., 2025). Without it, HSE06's gaps for four of those are 0.3 to 1.3 eV wider than the measured ones. A uranyl group also absorbs light from about 2.5 eV (Skrodzki et al., 2018, Sci. Rep. 8, 11629), by an excitation within the group, which a band gap leaves out.", "The cut breaks 2.3 U–F (2.41 Å) and 2.3 U–O (1.79 Å) bonds per nm², besides 2.3 H–F (1.86 Å) contacts and 2.3 H···O (1.79 Å) hydrogen bonds, for the two new faces together.", "The values leave out spin–orbit coupling, which takes the crystal's gap from 2.74 to 2.47 eV, and can move both band edges.", "Another cut of this face gives 0.33 J/m²."]}, "run_times": {"this_property": ["The learned potential PET-OMat, first guess at the structure, which DFT may not use (36 atoms): 21 s on 4 vCPUs (Intel Xeon).", "The learned potential PET-OMat, screening and relaxations of candidate slabs, 4 runs: from 2.7 min (at most 128 atoms, 1 face) to 24 min (at most 128 atoms, 13 faces) on 16 vCPUs, summing to 38 min.", "r²SCAN+rVV10 relaxation in a fixed cell, 8 runs (cell with vacuum): from 46 s (72 atoms, 6 k-points, 8 steps) to 2.6 min (108 atoms, 6 k-points, 17 steps) on 16 vCPUs, summing to 13 min.", "r²SCAN+rVV10 single point, 15 runs: from 7 s (36 atoms, 36 k-points) to 2.1 min (180 atoms, 6 k-points, cell with vacuum) on 16 vCPUs, summing to 7.1 min.", "r²SCAN+rVV10 single point with band energies, 6 runs: from 8 s (36 atoms, 36 k-points, bands at 1 k-point) to 1.9 min (180 atoms, 6 k-points, bands at 17 k-points, cell with vacuum) on 16 vCPUs, summing to 5.8 min.", "HSE06 single point with band energies (36 atoms, 36 k-points, bands at 1 k-point): 1.9 min on 32 vCPUs (Intel Xeon).", "HSE06 single point, 4 runs (cell with vacuum): from 9.2 min (72 atoms, 4 k-points) to 52 min (108 atoms, 2 k-points) on 16 vCPUs, summing to 99 min.", "Together these used 44 vCPU-hours.", "These runs were for 4 cuts of its faces together."]}}